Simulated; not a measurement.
{"formula": "Ga2O3", "space_group": "C2/m", "property": "a dopant's or impurity's charge states, levels and formation energy", "of": {"defect": "interstitial Na"}, "series": ["Guests between the atoms in Ga2O3 (C2/m)", "Na between the atoms in different crystals"], "results": {"r²SCAN": {"method": {"name": "r²SCAN supercell at one k-point, searched from several starting structures in PBEsol, corrected for its size, and set against HSE06's band edges, with the energies of the states that are stable or nearly so from a larger supercell of 160 atoms", "program": "VASP 6.6.1 for the supercells and the alignment of the band edges, and our DFT code for the host's permittivities, gap in HSE06 and competing phases, with our own scripts for the search, the relaxations and the size correction", "known_error": "As it's run here, against 10 measured levels of interstitials (all in Si or Ge), this method was 0.08 eV off on average, or 7% of the gap (18% at worst), where guessing mid-gap is 27% off. Any that it didn't find in the gap (2) count as at its edge. That passed our mark. The tests of the method as it's run here weren't blind: the calculation, and our rules for which values count, were refined after results on those cases had been seen, though nothing was fitted to them. Formation energies were checked only for 8 interstitial 3d metals in Si, and were 0.43 eV (16%) from measured ones on average, and mostly too low.", "formation_energies": "They are VASP's, all lowered by 0.01 eV, which is our DFT code's difference from it on single points at a charge of +1, each with its own elements. That is because VASP's PAW files here are lighter."}, "values": {"host_band_gap_in_HSE06_eV": 4.2, "stable_charges": [1, 0], "transition_levels": [{"charges": "+1/0", "rests_on": "a hydrogen-like model with r²SCAN's band mass", "above_valence_band_eV": 4.17, "below_conduction_band_eV": 0.03, "kind": "shallow donor"}], "formation_energy_with_fermi_level_at_valence_band_top_eV": {"+1": -0.54, "0": 3.62}, "formation_energy_with_fermi_level_in_mid_gap_eV": 1.56, "growth_for_these_energies": {"favours_the_defect": "most", "chemical_potentials_from_elements_at_0_K_eV": {"Na": -1.34}, "in_equilibrium_with": ["solid GaO from our own calculations", "solid NaGaO₂ from the Materials Project"]}}, "bader_charges": {"method": "Bader's partition of r²SCAN's density in our DFT code, on VASP's structures and spins, in units of e. They are usually much smaller than formal charges.", "by_the_cell's_charge": {"+1": {"guest": 0.83, "nearest_neighbours": [{"element": "O", "count": 4, "mean_charge": -1.35, "in_the_perfect_crystal": -1.33}]}}}, "second_code": {"method": "Our DFT code repeated the stable states in r²SCAN as single points on VASP's structures and spins, with its own PAW files and its own energies of the elements. It then searched each for a lower electronic state, with the spin free and the atoms held. The structures, the band edges, any change in a larger supercell and any hydrogen-like estimate are taken from the first calculation, so those aren't checked.", "formation_energy_from_the_elements_in_mid_gap": {"VASP_eV": 0.23, "dft_eV": 0.22, "difference_as_percent": -2.7}, "search_by_charge": {"+1": "It found no state more than 0.05 eV lower."}}}, "HSE06": {"method": {"name": "HSE06 supercell at one k-point, with the atoms relaxed from where r²SCAN left them after a search in PBEsol, and corrected for its size, with r²SCAN's changes of energy in a larger supercell of 160 atoms", "program": "Our DFT code, after the semilocal runs in VASP 6.6.1, with our own scripts for the search, the relaxations and the size correction", "known_error": "As it's run here, against 9 measured levels of interstitials (all in Si or Ge), this method was 0.13 eV off on average, or 12% of the gap (28% at worst), where guessing mid-gap is 26% off. Any that it didn't find in the gap (2) count as at its edge. That missed our pass mark, since it lacked over a fifth of the levels. It gave no value for 1 more. The tests of the method as it's run here weren't blind: the calculation, and our rules for which values count, were refined after results on those cases had been seen, though nothing was fitted to them."}, "values": {"host_band_gap_eV": 4.21, "stable_charges": [1, 0], "transition_levels": [{"charges": "+1/0", "rests_on": "a hydrogen-like model with r²SCAN's band mass", "above_valence_band_eV": 4.17, "below_conduction_band_eV": 0.03, "kind": "shallow donor"}]}}, "DD-RSH-CAM": {"method": {"name": "DD-RSH-CAM supercell at one k-point, with the atoms relaxed from where r²SCAN left them after a search in PBEsol, and corrected for its size, with r²SCAN's changes of energy in a larger supercell of 160 atoms", "program": "Our DFT code, after the semilocal runs in VASP 6.6.1, with our own scripts for the search, the relaxations and the size correction", "known_error": "As it's run here, against 9 measured levels of interstitials (all in Si or Ge), this method was 0.23 eV off on average, or 20% of the gap (54% at worst), and mostly too high, where guessing mid-gap is 26% off. Any that it didn't find in the gap (2) count as at its edge. That missed our pass mark, since it lacked over a fifth of the levels. It gave no value for 1 more. The tests of the method as it's run here weren't blind: the calculation, and our rules for which values count, were refined after results on those cases had been seen, though nothing was fitted to them."}, "values": {"host_band_gap_eV": 5.72, "stable_charges": [1, 0], "transition_levels": [{"charges": "+1/0", "rests_on": "a hydrogen-like model with r²SCAN's band mass", "above_valence_band_eV": 5.69, "below_conduction_band_eV": 0.03, "kind": "shallow donor"}]}}}, "agreement": "The functionals r²SCAN, HSE06 and DD-RSH-CAM agree that this defect can turn positive (a donor level), and that it is stable at a charge of +1 and 0. A level counts here however deep it is, and needn't dope the crystal. The one level that can be compared is (+1/0): r²SCAN, HSE06 and DD-RSH-CAM make it shallow by the same hydrogen-like model, and differ by under 1% of the gap. These results aren't independent: the hybrids start from r²SCAN's structures and spins, or from each other's, and try no other charge, and r²SCAN takes HSE06's band edges.", "formation_energy_from_the_elements_in_mid_gap": {"about": "The guest comes from its element at 0 K, and any atom that it replaces returns to its own, so no compound limits their chemical potentials. The Fermi level is in the middle of HSE06's gap, and each method has its own lowest charge there. The elements have r²SCAN's structures and magnetic orders in each method, but for weak moments and moves worth under 0.05 eV, and any change that r²SCAN found in a larger supercell is added in each. Unless it's noted otherwise, the r²SCAN and rev-vdW-DF2 values are VASP's, shifted by our DFT code's difference from it on single points in r²SCAN. The HSE06 value comes from the same code and supercells as its levels, with no dispersion forces. The rev-vdW-DF2 value comes from single points in VASP on r²SCAN's structures and spins, at each charge within 0.5 eV of the lowest in r²SCAN. HSE06's and rev-vdW-DF2's formation energies haven't been checked against measurements.", "r²SCAN": {"program": "VASP, shifted towards our DFT code", "charge": 1, "energy_eV": 0.22}, "HSE06": {"program": "our DFT code", "charge": 1, "energy_eV": 0.44, "by_charge_with_fermi_level_at_valence_band_top_eV": {"+1": -1.66}}, "rev-vdW-DF2": {"program": "VASP, shifted towards our DFT code", "charge": 1, "energy_eV": 0.4}, "agreement": {"on_the_sign": "they agree", "spread_eV": 0.22, "spread_as_percent_of_the_mean_size": 62}}, "explaining_quantities": {"about": "These are for the first supercell, and the charges that came out stable, except those whose energy is only an estimate. Each functional relaxes from the last one's structure, and stops once it's predicted to gain under 8 meV more (16 in r²SCAN, after its first step), so distances may be a few hundredths of an Å off its own minimum, or still the last one's. One k-point can split bonds that should be equal, by as much as 6% for a soft centre in a narrow gap, and so a splitting of that size doesn't show a real distortion. A guest's move off its site may be false too. Orbitals are Kohn–Sham ones at the supercell's one k-point, which misses the band edges, and count from that functional's own valence-band top with no correction for the cell's charge, so they aren't transition levels. The nearest atoms needn't all be bonded.", "host_band_edges_on_r²SCAN's_structure_with_the_mean_potentials_aligned": {"r²SCAN": {"valence_band_top_eV": 0.0, "conduction_band_bottom_eV": 3.0}, "HSE06": {"valence_band_top_eV": -0.86, "conduction_band_bottom_eV": 3.34}}, "host_static_permittivity_in_r²SCAN_principal_values": [10.1, 10.5, 12.4], "r²SCAN": {"moments_and_shares": "within VASP's atomic spheres", "by_charge": {"+1": {"nearest_atoms_Å": {"O": [1.97, 2.13, 2.13, 2.37, 2.4], "Ga": [2.42, 2.42]}, "largest_move_of_a_host_atom_Å": 0.51, "the_cell's_moment_μB": 0, "highest_filled_orbital": {"eV": -0.06, "percent_on_the_guest": 0}, "lowest_empty_orbital": {"eV": 3.81, "percent_on_the_guest": 0}}}}, "HSE06": {"moments_and_shares": "Hirshfeld's and Voronoi's, in our DFT code", "by_charge": {"+1": {"nearest_atoms_Å": {"O": [1.96, 2.13, 2.13, 2.39, 2.42], "Ga": [2.42, 2.43]}, "largest_move_of_a_host_atom_Å": 0.49, "the_cell's_moment_μB": 0, "highest_filled_orbital": {"eV": -0.06, "percent_on_the_guest": 0}, "lowest_empty_orbital": {"eV": 5.03, "percent_on_the_guest": 1}}}}, "DD-RSH-CAM": {"moments_and_shares": "Hirshfeld's and Voronoi's, in our DFT code", "by_charge": {"+1": {"nearest_atoms_Å": {"O": [1.95, 2.13, 2.13, 2.39, 2.42], "Ga": [2.41, 2.42]}, "largest_move_of_a_host_atom_Å": 0.43, "the_cell's_moment_μB": 0, "highest_filled_orbital": {"eV": -0.07, "percent_on_the_guest": 0}, "lowest_empty_orbital": {"eV": 6.58, "percent_on_the_guest": 1}}}}}, "structure": {"host": {"relaxed_in": "r²SCAN", "relaxed_by": "our DFT code", "cell": {"a": 12.256, "b": 3.04, "c": 5.809, "beta": 103.81}, "sites": [["Ga", "4i", 0.0905, 0, 0.2948], ["Ga", "4i", 0.3413, 0, 0.1856], ["O", "4i", 0.1642, 0, 0.6091], ["O", "4i", 0.1733, 0, 0.0635], ["O", "4i", 0.4963, 0, 0.7562]], "starting_structure": "a measured one from the Crystallography Open Database"}, "defect_in_r²SCAN": {"supercell_vectors_Å": [[7.517, 1.52, -5.638], [-6.128, 7.599, -0.002], [4.74, 7.599, 5.643]], "the_16_nearest_atoms_from_the_guest_by_charge_Å": {"+1": [["O", -1.96, -0.05, 0.09], ["O", 1.08, -1.52, -1.03], ["O", 1.08, 1.52, -1.04], ["O", 0.1, 1.45, 1.88], ["O", 0.08, -1.5, 1.87], ["Ga", 1.62, 1.63, 0.76], ["Ga", 1.63, -1.63, 0.76], ["O", 2.45, 0.0, 1.01], ["Ga", 1.41, 0.0, -2.31], ["Ga", -2.14, -0.04, -1.77], ["Ga", -1.96, 1.52, 1.32], ["Ga", -1.95, -1.6, 1.31], ["O", -0.6, -0.01, -2.85], ["O", -1.47, 2.95, 0.12], ["O", -1.98, -0.02, 2.66], ["Ga", -0.07, -0.03, 3.33]]}}}, "notes": {"on all the methods": ["Charges from +1 to −1 were calculated, in a supercell of 80 atoms whose images lie 9.5 Å apart. There, at one mean-value k-point, away from Γ, VASP relaxed 25 defect structures with PBEsol, and then, with r²SCAN, the best at each charge that the defect held. A relaxation stops, often at its first step in the second functional, once it is predicted to gain under 4 meV more in the first or 8 meV in the second (16 after its first step), and that gain is counted. One that runs out of steps may have up to 50 meV left. The size correction (after Kumagai and Oba) uses a static permittivity of 10.1 to 12.5 by axis. Of the structures in PBEsol, 4 began from random places, at a charge of +1. Where PBEsol left other forms near the best there, the lowest few were relaxed in r²SCAN too. That stage found no clearly lower state that is counted.", "Only its likeliest places and some random ones were calculated, so a lower one may have been missed.", "A guest that takes a host atom's site, and leaves that atom between the others, can count as this defect too, but the search often misses such forms. The values aren't compared with those of the two as separate defects, which may cost less.", "Only the nearest neighbours are listed, so longer bonds may be left out.", "Every value leaves out spin–orbit coupling, which in r²SCAN hardly changes the host's gap.", "The host was relaxed with its symmetry kept. On a coarser k-mesh that both codes took, VASP's gap with the supercell's PAW files differs from our DFT code's in HSE06 by −0.022 eV (−0.5%), and in DD-RSH-CAM by −0.020 eV (−0.4%).", "DD-RSH-CAM's share of exact exchange comes from the electronic permittivity in r²SCAN, and wasn't made self-consistent. Fitted to the screening in the random-phase approximation on r²SCAN's bands, its inverse range is 1.48 Å⁻¹.", "The search can still miss a lower structure. In 91 settled defects of a random sample, twelve further random starting structures at each charge that they held lowered the least energy at some Fermi level by over 0.1 eV in 11, in r²SCAN's first supercell. The median of those falls was 0.4 eV (17% of the gap), and the largest 1.9 eV. Counting unstable charges too, 27 of 424 states fell by over 0.1 eV. This record's values include no such further random structures.", "To scale any error here, 0.1 eV is 2.4% of this crystal's gap in HSE06. The tests and other runs of ours that the methods' notes cite mostly used earlier builds of the programs."], "on r²SCAN": ["Aligned by the mean electrostatic potential, HSE06's valence-band top lies 0.86 eV below r²SCAN's, and its conduction-band bottom 0.34 eV above r²SCAN's, whose gap is 3.00 eV with the supercell's settings. Unless it is said below, a deep level stays put while those edges move, so its depth changes by that edge's shift.", "With r²SCAN, VASP also relaxed the states that are stable or nearly so in a larger supercell, of 160 atoms whose images lie 12.2 Å apart, and corrected them likewise. That changed their energies by +0.07 eV at +1. The results include those changes, while the structures are the first cell's. Any other charge takes the change of the nearest one that was repeated. Counting from the valence-band top, the first cell alone gave (+1/0) shallow, about 0.03 eV from the conduction-band bottom by a hydrogen-like model.", "The level (+1/0) is shallow: no deeper state of its electron was found by a search that began in PBEsol, and a hydrogen-like model with a calculated band mass of 0.26 free-electron masses binds it by roughly 0.03 eV.", "At a charge of +1, it has 4 O at 1.97 to 2.37 Å.", "From its element at 0 K, whatever else that would form, it costs 1.34 eV less.", "O₂ is taken as no richer than at 1000 K and 1 bar, and all else is at 0 K. With the Fermi level less than 0.54 eV above the valence-band top its energy is below zero, so it would form until it had pushed the Fermi level back.", "HSE06 often makes so wide a gap too narrow, by a few tenths of an eV or, in the widest, by over 2 eV, so levels may lie further from one edge or both than is given, and one just inside the true gap may be missed. The edges' error also passes into the formation energies of charged states, and of those with a shallow or localised carrier.", "The chemical potentials rest on energies at 0 K in r²SCAN, by our DFT code, of the elements, the host and any competing phases, each relaxed within its symmetry and searched for lower magnetic states in small cells. Those phases were picked from lists of known and predicted crystals by earlier calculations and learned potentials' estimates, so one may have been missed. Unmeasured cells that seem to be only the host with a little of the guest weren't counted.", "The potentials depend on a compound of which our lists have no measured structure. If it isn't really so stable, the defect would usually cost less."], "on HSE06": ["Our DFT code then relaxed the perfect cell and two of the defect's structures in HSE06, on the same lattice. The perfect cell's atoms moved by up to 0.01 Å, which gained 0.03 eV, and the defect's structures were given the same moves beforehand. The valence-band top and the gap of 4.21 eV are HSE06's by our DFT code for the crystal's own cell, whose atoms were relaxed likewise, but on a k-mesh and with its symmetry kept. That widened the gap by 0.01 eV.", "At each structure's end our DFT code searched for a lower electronic state, with the net spin free. The atoms were held in that search, so it can miss a state that is lower only once they have moved. For the states that count it found none more than 0.03 eV lower.", "With r²SCAN, VASP also relaxed the states that are stable or nearly so in a larger supercell, of 160 atoms whose images lie 12.2 Å apart, and corrected them likewise. That changed their energies by +0.07 eV at +1. HSE06 wasn't run in that cell, and its energies at those charges are given the same changes. Any other charge takes the change of the nearest one that was repeated.", "As the Fermi level rises through the gap, the defect's charge goes from +1 to 0. (+1/0) is shallow: no deeper state of its electron was found, and a hydrogen-like model with a calculated band mass of 0.26 free-electron masses binds it by roughly 0.03 eV. No negative state was found to be stable in the gap.", "Counting from the valence-band top, the study from r²SCAN's energies, in HSE06's gap of 4.20 eV on r²SCAN's structure, has (+1/0) shallow, about 0.03 eV from the conduction-band bottom by a hydrogen-like model.", "At a charge of +1, it has 4 O at 1.96 to 2.39 Å.", "In HSE06 some of the charge is in a band at a charge of 0, so that state is left out.", "The defect's own relaxation in HSE06 gained 0.03 eV at +1.", "These further numbers aren't settled. A state at a charge of 0 isn't counted, since some of the charge is in a band. If it is counted, then by HSE06's own states, at +1 and 0, (+1/0) lies 0.54 eV inside the conduction band. The energy of so spread an electron depends on the cell. At its one k-point, the perfect crystal's lowest empty level lies 0.87 eV above the conduction-band bottom, and the electron gains up to 0.16 eV by exchange with itself.", "A shallow level's depth isn't the hybrid's own, since the model takes the mass and permittivity that the study in r²SCAN used. HSE06 often makes so wide a gap too narrow, by a few tenths of an eV or, in the widest, by over 2 eV, so levels may lie further from one edge or both than is given, and one just inside the true gap may be missed."], "on DD-RSH-CAM": ["Our DFT code then relaxed the perfect cell and two of the defect's structures in DD-RSH-CAM, on the same lattice. The perfect cell's atoms moved by up to 0.06 Å, which gained 0.16 eV, and the defect's structures were given the same moves beforehand. The valence-band top and the gap of 5.72 eV are DD-RSH-CAM's by our DFT code for the crystal's own cell, whose atoms were relaxed likewise, but on a k-mesh and with its symmetry kept. That widened the gap by 0.04 eV. DD-RSH-CAM's share of exact exchange falls from 100% at short range to 26% at long range, which is the inverse of the crystal's electronic permittivity, and is half way between at 0.3 Å.", "At each structure's end our DFT code searched for a lower electronic state, with the net spin free. The atoms were held in that search, so it can miss a state that is lower only once they have moved. For the states that count it found none more than 0.03 eV lower.", "With r²SCAN, VASP also relaxed the states that are stable or nearly so in a larger supercell, of 160 atoms whose images lie 12.2 Å apart, and corrected them likewise. That changed their energies by +0.07 eV at +1. DD-RSH-CAM wasn't run in that cell, and its energies at those charges are given the same changes. Any other charge takes the change of the nearest one that was repeated.", "As the Fermi level rises through the gap, the defect's charge goes from +1 to 0. (+1/0) is shallow: no deeper state of its electron was found, and a hydrogen-like model with a calculated band mass of 0.26 free-electron masses binds it by roughly 0.03 eV. No negative state was found to be stable in the gap.", "Counting from the valence-band top, the study from r²SCAN's energies, in HSE06's gap of 4.2 eV, has (+1/0) shallow, about 0.03 eV from the conduction-band bottom by a hydrogen-like model.", "At a charge of +1, it has 3 O at 1.95 to 2.13 Å.", "In DD-RSH-CAM some of the charge is in a band at a charge of 0, so that state is left out.", "The defect's own relaxation in DD-RSH-CAM gained 0.08 eV at +1.", "These further numbers aren't settled. A state at a charge of 0 isn't counted, since some of the charge is in a band. If it is counted, then by DD-RSH-CAM's own states, at +1 and 0, (+1/0) lies 0.21 eV inside the conduction band. The energy of so spread an electron depends on the cell. At its one k-point, the perfect crystal's lowest empty level lies 0.91 eV above the conduction-band bottom, and the electron gains up to 0.50 eV by exchange with itself.", "A shallow level's depth isn't the hybrid's own, since the model takes the mass and permittivity that the study in r²SCAN used. In our tests on oxides of Zn, Cd or main-group metals, DD-RSH-CAM's gap was usually wider than the measured one, in nine of them by 0.7 eV on average. So this gap may be too wide, and levels may lie nearer one edge or both than is given."]}, "run_times": ["HSE06 single point, with a search for lower states, in our DFT code (80 atoms): 12 s on one H200.", "HSE06 relaxation, with a search for lower states, in our DFT code (80 atoms): 11 s on one H200.", "HSE06 band edges of the host in our DFT code (10 atoms): 18 s on 16 vCPUs (AMD EPYC).", "HSE06 relaxation of the host's own cell in our DFT code (10 atoms): 97 s on 8 vCPUs (Intel Xeon).", "HSE06 band edges of the host in our DFT code (10 atoms): 29 s on 8 vCPUs (AMD EPYC).", "HSE06 relaxation, with a search for lower states, in our DFT code, 2 runs (81 atoms): 511 to 812 s each on 8 vCPUs (AMD EPYC).", "DD-RSH-CAM single point, with a search for lower states, in our DFT code (80 atoms): 18 s on one H200.", "DD-RSH-CAM relaxation, with a search for lower states, in our DFT code (80 atoms): 14 s on one H200.", "DD-RSH-CAM band edges of the host in our DFT code (10 atoms): 24 s on 16 vCPUs (AMD EPYC).", "DD-RSH-CAM relaxation of the host's own cell in our DFT code (10 atoms): 240 s on 8 vCPUs (Intel Xeon).", "DD-RSH-CAM band edges of the host in our DFT code (10 atoms): 210 s on 8 vCPUs (Intel Xeon).", "DD-RSH-CAM relaxation, with a search for lower states, in our DFT code, 2 runs (81 atoms): 639 to 1,333 s each on 8 vCPUs (AMD EPYC, Intel Xeon).", "HSE06 single point of a reference in our DFT code (1 atoms): 18 s on 8 vCPUs (AMD EPYC).", "r²SCAN single point, with a search for lower states, in our DFT code, 2 runs (80 to 81 atoms): 43 to 64 s each on 8 vCPUs (AMD EPYC, Intel Xeon).", "r²SCAN single point of a reference in our DFT code (1 atoms): 4 s on 8 vCPUs (AMD EPYC)."]}